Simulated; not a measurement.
{"formula": "Ti3InN", "space_group": "Cmmm", "property": "surface energy and work function", "of": {"face": "(0 1 0)", "termination": "half a plane of In, with 2 Ti at 1.62 Å beneath it as cut"}, "method": {"name": "r²SCAN on a slab", "program": "dft", "known_error": "In our r²SCAN tests on four faces of Fe and Ni, work functions were 0.25 to 1.0 eV too low, and Fe's mean surface energy matched measurement; other magnets' are untested."}, "notes": ["The slab was started in the crystal's magnetic order, and no other was tried at the face.", "The surface stress is rough: in our test on one face of a metal, it went from 0.8 to 1.9 N/m with the mesh and the thickness.", "The cut leaves half of one plane on each side, and a face that ends in a whole plane can have very different values.", "The cut breaks 34.5 Ti–In (2.87 to 3.26 Å) and 7.7 Ti–Ti (3.25 Å) bonds per nm², for the two new faces together.", "The slab is bare and stoichiometric. A learned potential (PET-OMat) chose its cut and starting positions, from which r²SCAN relaxed it. A reconstruction may have been missed, and no other thickness was tried."], "caution": "The crystal's structure or ground state is in some doubt; see the notes after the results.", "values": {"surface_energy_J_per_m2": 1.7, "work_function_eV": 4.32, "tensile_surface_stress_averaged_over_directions_N_per_m": 2.7, "outer_atoms_move_out_from_slab_middle_A": {"In": 0.0}}, "structure": {"cell": {"a": 8.454, "b": 11.688, "c": 3.09}, "sites": [["Ti", "4i", 0, 0.2788, 0], ["Ti", "8q", 0.2129, 0.139, 0.5], ["In", "2a", 0, 0, 0], ["In", "2c", 0.5, 0, 0.5], ["N", "4e", 0.25, 0.25, 0]], "relaxed_in": "r²SCAN", "starting_structure": "a calculated one from the Alexandria database", "slab": {"atoms": 40, "thickness_A": 11.7, "surface_cell": {"a": 3.09, "b": 16.91, "gamma": 90.0}}}, "ground_state": {"method": "r²SCAN", "program": "dft", "energy_above_hull_meV_per_atom": 37, "magnetic_order": "ferromagnetic", "kind_of_order_is_decided_in_this_method": false}, "notes_on_the_results": {"notes": ["Another cut of this face gives 1.77 J/m², as the mean of its two sides.", "The remaining notes are on the crystal's structure and ground state.", "The crystal lies 37 meV per atom above another structure of this formula, one from OQMD in space group Cmcm.", "DFT often gives a metal weak moments that the real one lacks, so this one's may not be real."]}, "run_times": {"this_property": ["The learned potential PET-OMat, first guess at the structure, which DFT may not use (10 atoms): 11 s on 4 vCPUs (AMD EPYC).", "The learned potential PET-OMat, screening and relaxations of candidate slabs, 3 runs (at most 96 atoms): from 57 s (1 face) to 3.1 min (12 faces) on 16 vCPUs (AMD EPYC), summing to 5.1 min.", "r²SCAN relaxation in a fixed cell, 4 runs (spin-polarised, cell with vacuum): from 91 s (30 atoms, 48 k-points, 6 steps) to 9.9 min (20 atoms, 60 k-points, 5 steps) on 16 vCPUs, summing to 18 min.", "r²SCAN single point, 12 runs (spin-polarised): from 70 s (10 atoms, 1,512 k-points) to 7.5 min (20 atoms, 864 k-points) on 16 vCPUs, summing to 34 min.", "Together these used 15 vCPU-hours.", "These runs were for 4 cuts of its faces together."]}}